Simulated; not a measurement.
{"formula": "HgSbAs", "space_group": "R3m", "property": "surface energy and work function", "of": {"face": "(1 0 -1 10)", "terminations": ["As, with Hg at 0.19 Å beneath it as cut", "Sb, with Hg at 0.52 Å beneath it as cut"]}, "method": {"name": "r²SCAN+rVV10 on a slab", "program": "dft"}, "notes": ["The cut breaks 10.0 Hg–Sb (3.53 Å), 8.0 Hg–As (3.31 Å) and 2.0 Sb–As (2.68 Å) bonds per nm², for the two new faces together.", "The slab's two sides differ, so its energy and stress are their means, and any pair of numbers is in the order of the terminations.", "The slab is bare and stoichiometric. A learned potential (PET-OMat) chose its cut and starting positions, from which r²SCAN+rVV10 relaxed it, with its middle held.", "The values leave out spin–orbit coupling."], "caution": "Some of these results are doubtful; see the notes after them.", "structure": {"cell": {"a": 3.864, "c": 19.985}, "sites": [["Hg", "3a", 0, 0, 0], ["Sb", "3a", 0, 0, 0.4699], ["As", "3a", 0, 0, 0.2113]], "relaxed_in": "r²SCAN+rVV10", "starting_structure": "a calculated one from the Alexandria database", "slab": {"atoms": 27, "thickness_A": 15.4, "surface_cell": {"a": 3.86, "b": 12.99, "gamma": 90.0}}}, "values": {"mean_surface_energy_J_per_m2": null, "work_function_eV": null}, "ground_state": {"method": "r²SCAN+rVV10", "program": "dft", "energy_above_hull_meV_per_atom": 75, "magnetic_order": "none"}, "notes_on_the_results": {"notes": ["More than 3.5 Å below the face, neighbouring atoms move 0.9 Å against each other as the slab relaxes, so it may no longer be a piece of this crystal. So its figures are unreliable, and none is given as a value.", "The remaining notes are on the crystal's structure and ground state.", "The crystal's strongest bonds, judged by their lengths, formed layers before its relaxation, and now form a three-dimensional network."], "on_the_method": {"known_error": "None applies, since it gives no value."}}, "run_times": {"this_property": ["The learned potential PET-OMat, first guess at the structure, which DFT may not use (3 atoms): 19 s on 4 vCPUs (AMD EPYC).", "The learned potential PET-OMat, screening and relaxations of candidate slabs, 3 runs (at most 112 atoms): from 52 s (1 face) to 2.3 min (12 faces) on 16 vCPUs (AMD EPYC), summing to 4.3 min.", "r²SCAN+rVV10 relaxation in a fixed cell, 2 runs (6 atoms, 100 k-points, cell with vacuum): 22 s (6 steps) and 22 s (5 steps) on 4 vCPUs (AMD EPYC).", "r²SCAN+rVV10 relaxation in a fixed cell, 4 runs (cell with vacuum): from 3.7 min (21 atoms, 40 k-points, 14 steps) to 4.3 min (21 atoms, 40 k-points, 16 steps) on 16 vCPUs (AMD EPYC), summing to 16 min.", "r²SCAN+rVV10 single point, 4 runs: from 14 s (6 atoms, 196 k-points, cell with vacuum) to 85 s (3 atoms, 2,520 k-points) on 4 vCPUs (AMD EPYC), summing to 2.5 min.", "r²SCAN+rVV10 single point, 5 runs: from 26 s (3 atoms, 2,660 k-points) to 95 s (21 atoms, 84 k-points, cell with vacuum) on 16 vCPUs (AMD EPYC), summing to 6.6 min.", "r²SCAN+rVV10 single point with band energies, 2 runs (6 atoms, 196 k-points, bands at 16 k-points, cell with vacuum): 21 s each on 4 vCPUs (AMD EPYC).", "Together these used 7.4 vCPU-hours.", "These runs were for 6 cuts of its faces together."]}}